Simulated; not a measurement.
{"material": "Re(0001) on HfO₂(110) (polar orthorhombic hafnia structure)", "family": "metal films on oxides and halides", "design": {"metal": "Re(0001)", "substrate": "o-HfO2(110)"}, "interface": "Re(0001) on HfO₂(110) (polar orthorhombic hafnia structure)", "metal_structure": "hcp", "model": "A clean film on a clean face, at 0 K. It is strained to a common cell with at least six of its atoms to a layer, and never to a smaller one or a multiple of that, even where the two lattices match, so it usually meets the face at many different sites. The work of adhesion is the work to part them, or twice the metal's surface energy if that is less. The contact angle follows from it by the Young–Dupré equation.", "method": "r²SCAN+rVV10 with PAW at 450 eV, in the DFT code. The learned potential PET-MAD searched for the face's reconstruction and the film's placing, and DFT relaxed the lowest that it found, with the ceramic's lower half held and the film's outer layers rigid. There is no dipole correction. Each material's crystal and surface energy, and an insulator's band edges, were calculated once beforehand, and aren't among this design's timed runs.", "check_against_measurements": {"summary": "The work of adhesion was compared with published wetting, mostly read at second hand (Harding 1970, Ogino 1973, Li 1992, Gladkikh 2015, and others). Nearly all is of liquid drops, whose works were divided by 0.78, the median ratio of the liquids' measured tensions to the calculated surface energies. On 46 pairs, changes were 0.73 J/m² off, against 0.84 for predicting none, but changes of substrate alone were no better than predicting none, and Fe, Co and Ni on silica came out about 1 J/m² too low. So the least change is supported only for a change of metal. A single contact angle, fitted to all pairs, does better, at 0.60. Pairs that reacted in the laboratory were left out, though some are allowed here, such as Ti on MgO. The angle was not scored, and the height and the barrier are unchecked. Three pairs that were found later, on Y₂O₃ and BaTiO₃, were missed by 0.4 to 0.6 J/m², and leave those figures nearly as they are. Only 16 of the listed crystals were compared, so the rest are unchecked, as are films of Sb, Bi and compounds.", "properties": {"work of adhesion": {"bar": "missed, with an error in a change of 0.73 J/m² where at most 0.45 was allowed, and 73% of signs right where 80% were needed", "least_change_taken_as_resolved": "0.8 J/m²"}}, "failed": {"a work of adhesion's change between two substrates": "an error in a change of 0.68 J/m², against a bar of 0.45 and 0.60 for predicting no change"}}, "work_of_adhesion_J_per_m2": 1.92, "work_to_part_J_per_m2": 1.92, "work_to_part_before_sides_relax_J_per_m2": 3.01, "work_to_part_by_PET_MAD_J_per_m2": 1.68, "given_back_as_sides_relax_J_per_m2": {"film": 0.2, "ceramic": 0.89}, "contact_angle_degrees": 114, "metal_surface_energy_J_per_m2": 3.21, "ceramic_surface_energy_mean_of_both_faces_J_per_m2": 2.02, "first_layer_above_highest_ceramic_atom_angstrom": 1.41, "first_layer_to_nearest_ceramic_atom": {"Re–O": {"least_angstrom": 2.04, "mean_angstrom": 2.49, "film_atoms": 11, "film_atoms_near_the_least": 7, "near_means_within_angstrom": 0.35}, "Re–Hf": {"least_angstrom": 2.73, "mean_angstrom": 3.11, "film_atoms": 11, "film_atoms_near_the_least": 6, "near_means_within_angstrom": 0.35}}, "in_the_top_angstrom_of_a_cell_of_the_bare_face": "4 O and 2 Hf", "area_angstrom2": 73.1, "film_principal_strains": [0.0355, -0.0215], "angle_as_laid_between_film_shortest_in_plane_bond_and_face_shortest_repeat_degrees": 13.5, "k_mesh": [4, 3, 1], "electron_barrier_with_HSE06_edges_eV": 2.3, "ceramic_HSE06_gap_on_its_mesh_eV": 6.14, "barrier_range_over_the_middle_atoms_eV": 0.89, "barrier_definition": "The bulk's HSE06 conduction edge, lined up on the electrostatic potential at the slab's middle atoms, less the slab's r²SCAN+rVV10 Fermi level. The range is the span of those atoms' line-ups. That span is between single sites of a thin, relaxed slab, and isn't the mean's error. In 173 test designs the innermost atoms alone moved the mean by at most about 0.25 eV.", "bulk_HSE06_and_r2SCAN_edges_seconds_on_16_CPUs": 103, "crystals": ["HfO₂ is indexed in Pca21, with a = 5.230 Å, b = 5.018 Å, c = 5.045 Å, as DFT relaxed it. It started from the Materials Project's entry mp-685097, which PET-MAD relaxed first."], "structure_relaxed_by_PET_MAD": {"cell_angstrom": [[-7.248, 0.0, 0.0], [0.0, -10.09, 0.0], [0.0, 0.0, 29.244]], "elements": ["O", "O", "O", "O", "O", "O", "Hf", "Hf", "Hf", "Hf", "O", "O", "O", "O", "Hf", "Hf", "Hf", "Hf", "O", "O", "O", "O", "O", "O", "O", "O", "O", "O", "O", "O", "Hf", "Hf", "Hf", "Hf", "O", "O", "O", "O", "Hf", "Hf", "Hf", "Hf", "O", "O", "O", "O", "O", "O", "O", "O", "O", "O", "O", "O", "Hf", "Hf", "Hf", "Hf", "O", "O", "O", "O", "Hf", "Hf", "Hf", "Hf", "O", "O", "O", "O", "O", "O", "Re", "Re", "Re", "Re", "Re", "Re", "Re", "Re", "Re", "Re", "Re", "Re", "Re", "Re", "Re", "Re", "Re", "Re", "Re", "Re", "Re", "Re", "Re", "Re", "Re", "Re", "Re", "Re", "Re", "Re", "Re", "Re", "Re", "Re", "Re", "Re", "Re", "Re", "Re", "Re", "Re", "Re", "Re", "Re"], "positions_angstrom": [[-2.454, -3.844, 5.5], [-2.454, -8.888, 5.5], [-6.848, -1.65, 5.515], [-6.848, -6.695, 5.515], [-2.361, -1.231, 5.672], [-2.361, -6.276, 5.672], [-4.039, -5.038, 5.947], [-4.039, -10.083, 5.947], [-0.706, -5.118, 5.973], [-0.706, -0.073, 5.973], [-5.944, -4.218, 6.04], [-5.944, -9.263, 6.04], [-4.441, -1.812, 6.796], [-4.441, -6.856, 6.796], [-2.484, -2.536, 7.228], [-2.484, -7.581, 7.228], [-6.286, -2.503, 7.247], [-6.286, -7.548, 7.247], [-0.796, -3.778, 7.596], [-0.796, -8.823, 7.596], [-3.631, -4.327, 7.706], [-3.631, -9.372, 7.706], [-0.757, -1.235, 7.702], [-0.757, -6.28, 7.702], [-5.897, -3.79, 9.059], [-5.897, -8.834, 9.059], [-3.083, -1.828, 9.101], [-3.083, -6.873, 9.101], [-5.81, -1.258, 9.154], [-5.81, -6.303, 9.154], [-0.362, -5.029, 9.394], [-0.362, -10.074, 9.394], [-4.152, -5.066, 9.566], [-4.152, -0.022, 9.566], [-2.184, -4.352, 9.977], [-2.184, -9.397, 9.977], [-0.687, -1.811, 10.434], [-0.675, -6.833, 10.462], [-6.001, -2.526, 10.853], [-5.98, -7.572, 10.837], [-2.494, -2.54, 11.001], [-2.46, -7.594, 10.989], [-4.334, -3.816, 11.246], [-4.34, -8.838, 11.221], [-7.099, -4.286, 11.356], [-7.076, -9.309, 11.283], [-4.212, -1.298, 11.302], [-4.159, -6.326, 11.335], [-2.284, -3.809, 12.933], [-2.235, -8.818, 12.704], [-6.513, -1.759, 12.716], [-6.405, -6.743, 12.718], [-2.02, -1.263, 12.738], [-2.018, -6.3, 12.894], [-3.89, -5.11, 12.949], [-3.866, -10.146, 12.986], [-0.336, -5.042, 13.21], [-0.383, 0.014, 13.077], [-5.556, -4.308, 13.748], [-5.624, -9.404, 13.633], [-4.126, -1.859, 14.07], [-4.125, -6.737, 14.359], [-2.149, -2.396, 14.557], [-2.237, -7.655, 14.541], [-6.013, -2.456, 14.599], [-6.011, -7.6, 14.576], [-0.499, -3.68, 14.815], [-0.529, -8.715, 14.587], [-3.136, -4.089, 15.764], [-3.169, -9.542, 14.892], [-0.505, -1.144, 14.895], [-0.309, -6.261, 14.993], [-3.334, -9.955, 16.886], [-5.254, -11.692, 17.225], [-4.764, -14.528, 17.1], [-4.061, -17.266, 17.068], [-7.908, -10.946, 17.048], [-7.312, -13.669, 17.087], [-6.747, -16.354, 17.066], [-5.989, -9.064, 17.193], [-9.984, -12.703, 17.235], [-9.319, -15.452, 17.137], [-8.57, -18.295, 17.235], [-4.382, -8.78, 19.199], [-6.429, -10.588, 19.309], [-5.734, -13.352, 19.257], [-5.08, -16.101, 19.225], [-9.042, -9.725, 19.225], [-8.344, -12.445, 19.234], [-7.708, -15.176, 19.243], [-7.048, -17.91, 19.305], [-3.752, -11.491, 19.355], [-3.106, -14.294, 19.309], [-9.707, -17.011, 19.261], [-3.334, -9.984, 21.518], [-5.311, -11.818, 21.518], [-4.652, -14.57, 21.518], [-3.993, -17.322, 21.518], [-7.946, -10.901, 21.518], [-7.288, -13.653, 21.518], [-6.629, -16.404, 21.518], [-5.97, -9.066, 21.518], [-9.923, -12.736, 21.518], [-9.264, -15.487, 21.518], [-8.606, -18.239, 21.518], [-4.432, -8.761, 23.744], [-6.409, -10.595, 23.744], [-5.75, -13.347, 23.744], [-5.091, -16.099, 23.744], [-9.045, -9.678, 23.744], [-8.386, -12.43, 23.744], [-7.727, -15.182, 23.744], [-7.068, -17.933, 23.744], [-3.773, -11.513, 23.744], [-3.114, -14.264, 23.744], [-9.704, -17.016, 23.744]]}, "structure_relaxed_by_DFT": {"cell_angstrom": [[-7.248, 0.0, 0.0], [0.0, -10.09, 0.0], [0.0, 0.0, 29.244]], "elements": ["O", "O", "O", "O", "O", "O", "Hf", "Hf", "Hf", "Hf", "O", "O", "O", "O", "Hf", "Hf", "Hf", "Hf", "O", "O", "O", "O", "O", "O", "O", "O", "O", "O", "O", "O", "Hf", "Hf", "Hf", "Hf", "O", "O", "O", "O", "Hf", "Hf", "Hf", "Hf", "O", "O", "O", "O", "O", "O", "O", "O", "O", "O", "O", "O", "Hf", "Hf", "Hf", "Hf", "O", "O", "O", "O", "Hf", "Hf", "Hf", "Hf", "O", "O", "O", "O", "O", "O", "Re", "Re", "Re", "Re", "Re", "Re", "Re", "Re", "Re", "Re", "Re", "Re", "Re", "Re", "Re", "Re", "Re", "Re", "Re", "Re", "Re", "Re", "Re", "Re", "Re", "Re", "Re", "Re", "Re", "Re", "Re", "Re", "Re", "Re", "Re", "Re", "Re", "Re", "Re", "Re", "Re", "Re", "Re", "Re"], "positions_angstrom": [[-2.454, -3.844, 5.5], [-2.454, -8.888, 5.5], [-6.848, -1.65, 5.515], [-6.848, -6.695, 5.515], [-2.361, -1.231, 5.672], [-2.361, -6.276, 5.672], [-4.039, -5.038, 5.947], [-4.039, -10.083, 5.947], [-0.706, -5.118, 5.973], [-0.706, -0.073, 5.973], [-5.944, -4.218, 6.04], [-5.944, -9.263, 6.04], [-4.441, -1.812, 6.796], [-4.441, -6.856, 6.796], [-2.484, -2.536, 7.228], [-2.484, -7.581, 7.228], [-6.286, -2.503, 7.247], [-6.286, -7.548, 7.247], [-0.796, -3.778, 7.596], [-0.796, -8.823, 7.596], [-3.631, -4.327, 7.706], [-3.631, -9.372, 7.706], [-0.757, -1.235, 7.702], [-0.757, -6.28, 7.702], [-5.897, -3.79, 9.059], [-5.897, -8.834, 9.059], [-3.083, -1.828, 9.101], [-3.083, -6.873, 9.101], [-5.81, -1.258, 9.154], [-5.81, -6.303, 9.154], [-0.362, -5.029, 9.394], [-0.362, -10.074, 9.394], [-4.152, -5.066, 9.566], [-4.152, -0.022, 9.566], [-2.184, -4.352, 9.977], [-2.184, -9.397, 9.977], [-0.687, -1.834, 10.388], [-0.674, -6.855, 10.423], [-6.001, -2.521, 10.859], [-5.982, -7.573, 10.85], [-2.491, -2.535, 11.018], [-2.461, -7.581, 10.999], [-4.335, -3.809, 11.232], [-4.332, -8.827, 11.209], [-7.077, -4.306, 11.327], [-7.056, -9.331, 11.269], [-4.209, -1.288, 11.284], [-4.162, -6.315, 11.332], [-2.271, -3.806, 12.882], [-2.2, -8.816, 12.673], [-6.514, -1.746, 12.681], [-6.412, -6.764, 12.7], [-2.001, -1.261, 12.695], [-2.003, -6.297, 12.843], [-3.881, -5.1, 12.959], [-3.861, -10.142, 12.985], [-0.324, -5.039, 13.204], [-0.387, 0.026, 13.092], [-5.554, -4.315, 13.724], [-5.623, -9.404, 13.626], [-4.124, -1.875, 13.992], [-4.111, -6.783, 14.279], [-2.15, -2.4, 14.535], [-2.209, -7.626, 14.501], [-6.014, -2.445, 14.583], [-6.009, -7.597, 14.588], [-0.486, -3.67, 14.752], [-0.528, -8.725, 14.631], [-3.097, -4.137, 15.669], [-3.104, -9.566, 14.835], [-0.499, -1.155, 14.855], [-0.325, -6.266, 14.943], [-3.358, -10.011, 16.809], [-5.231, -11.767, 17.173], [-4.719, -14.573, 17.044], [-4.045, -17.3, 17.013], [-7.89, -10.988, 17.04], [-7.303, -13.72, 17.094], [-6.734, -16.409, 17.075], [-5.959, -9.116, 17.16], [-9.948, -12.739, 17.201], [-9.286, -15.508, 17.085], [-8.564, -18.363, 17.182], [-4.401, -8.799, 19.126], [-6.413, -10.648, 19.234], [-5.724, -13.401, 19.179], [-5.083, -16.155, 19.148], [-9.052, -9.754, 19.161], [-8.349, -12.489, 19.199], [-7.712, -15.225, 19.202], [-7.049, -17.97, 19.233], [-3.742, -11.533, 19.254], [-3.107, -14.349, 19.2], [-9.709, -17.07, 19.18], [-3.359, -10.016, 21.471], [-5.335, -11.85, 21.471], [-4.676, -14.602, 21.471], [-4.018, -17.354, 21.471], [-7.971, -10.933, 21.471], [-7.312, -13.685, 21.471], [-6.653, -16.437, 21.471], [-5.994, -9.099, 21.471], [-9.948, -12.768, 21.471], [-9.289, -15.52, 21.471], [-8.63, -18.271, 21.471], [-4.457, -8.793, 23.696], [-6.434, -10.628, 23.696], [-5.775, -13.379, 23.696], [-5.116, -16.131, 23.696], [-9.069, -9.71, 23.696], [-8.41, -12.462, 23.696], [-7.752, -15.214, 23.696], [-7.092, -17.966, 23.696], [-3.798, -11.545, 23.696], [-3.139, -14.296, 23.696], [-9.728, -17.048, 23.696]]}, "notes_on_the_results": {"warnings": ["The ceramic's top, from which the height is taken, is at its highest O, and 0.79 Å above the bare face's. Of the atoms in its outer 1 Å, 1 of 8 O has risen by 0.80 Å, 3 of 4 Hf have risen by 0.13 to 0.15 Å and 1 of 8 O has sunk by 0.35 Å. The rest have kept their heights within 0.1 Å."]}, "run_times": ["search of a film's placings with PET-MAD (116 atoms): 142 s on 16 vCPUs (AMD EPYC).", "r²SCAN+rVV10 relaxation of a slab, 5 runs (44 to 116 atoms): 50 to 780 s each on 16 vCPUs (AMD EPYC, Intel Xeon).", "r²SCAN+rVV10 levels of a slab (116 atoms): 164 s on 16 vCPUs (AMD EPYC)."]}